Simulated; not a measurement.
{"title": "A matched pair for the selective deposition of Ru: Ru(tmm)(CO)₃, with BuPO₃H₂ as the inhibitor, on Mo(110) and on SiO₂", "precursor": "Ru(tmm)(CO)₃ [tricarbonyl(trimethylenemethane)ruthenium]", "inhibitor": "BuPO₃H₂ [butylphosphonic acid]", "co-reactant": "H₂ [hydrogen]", "series": ["Selective deposition: Ru(tmm)(CO)₃ [tricarbonyl(trimethylenemethane)ruthenium], after BuPO₃H₂ [butylphosphonic acid], on two surfaces. The first is each member in turn, and the second is amorphous SiO₂ with 4.1 OH per nm²", "Selective deposition: each precursor, after BuPO₃H₂ [butylphosphonic acid], on two surfaces. The first is bare Mo(110), and the second is amorphous SiO₂ with 4.1 OH per nm²", "Selective deposition: Ru(tmm)(CO)₃ [tricarbonyl(trimethylenemethane)ruthenium], after each inhibitor, on two surfaces. The first is bare Mo(110), and the second is amorphous SiO₂ with 4.1 OH per nm²"], "method": "Plane-wave PAW DFT, on periodic slabs. Learned potentials quenched any glass and proposed the poses and paths, and r²SCAN+rVV10 refined the lowest, so it gives the structures, bond lengths and charges. The other functionals' energies are single points on those structures, with hybrids only where the slab has a gap. A lower pose or path may exist, and only a few sorts of first reaction were searched. On a layer those were up to three sorts at what is left of the surface, and one attack on the inhibitor.", "known_errors": "Such calculations failed our test of whether they predict a measured selectivity. A kinetic rule, which we fixed beforehand, turned their energies into a call of growth on one surface, on the other, or with no selectivity. It was right for 22 of 50 published cases (44%), where always saying “no selectivity” is right for 25. Of the 25 selective cases it got 6 and had 3 backwards, and it called 9 of the other 25 selective. Where all the functionals agreed it was right for 19 of 38. On 24 further cases it got 11, as does that same guess. This tests the slabs, the energies and that rule together, and says nothing of any one energy's accuracy. The simpler comparisons of rates that are given here weren't tested themselves, and neither they nor the methods' agreement should be read as a forecast of whether or where a film grows. Each surface is one small, ideal patch, which is taken to stay as it is. A rate is that of the most reactive site that was found, however scarce, so a face with few such sites can seem as reactive as one with many. Steps, grain boundaries, dirt, later reactions, the precursor's decomposition in the gas and the growth of nuclei are left out, so a ratio of first steps' rates isn't a film's selectivity. This method's transition states missed our check against measurements: r²SCAN+rVV10 put 18 of 19, mostly of small molecules on silicon and metals, lower against the gas than experiments do, and was off by 0.38 eV on average (76% of their mean size, or 3.7 decades in a rate at 250 °C), and rev-vdW-DF2 by 0.30 eV (59%). A second check judged r²SCAN+rVV10's mean errors by pass marks that we fixed beforehand. Its measurements are mostly of small molecules, and its desorptions mostly of weakly bound ones, near 200 K. The 55 free-energy barriers to desorption from metals were 22% off, mostly too high, which passes, but is no better than guessing one value for all (rev-vdW-DF2 was 30% off, mostly too low, and misses). Without Au and Ag r²SCAN+rVV10's error is 32%, which would miss. The 31 on bare oxides and graphite were 18% off, which passes (rev-vdW-DF2 was 29% off, and misses). The 20 prefactors of desorption were 1.5 decades off, mostly too high, which only just passes, but is no better than guessing one value for all. The 16 free-energy barriers to a first reaction on metals were 26% off, mostly too low, which misses (rev-vdW-DF2 was 26% off, mostly too low, and misses). The 14 free-energy barriers to a layer's decomposition on metals were 51% off, mostly too high, which misses, and is no better than guessing one value for all (rev-vdW-DF2 was 50% off, and misses). The worst was four times too high, in a perfect layer that left its fragments no free site, and 3 more layers gave no value. The 10 chances that a precursor reacts at a collision were 4.2 decades off, too high in 8, which misses, and is no better than guessing one value for all (rev-vdW-DF2 was 4.0 decades off, too high in 8, and misses). About half of those references are our estimates from the dose that saturates a face, whereas the calculation is for its best site. The 12 chances that H₂ or CH₄ reacts at a collision with a metal were 1.6 decades off, too high in 12, which passes (rev-vdW-DF2 was 1.0 decades off, too high in 10, and passes). The 43 full layers' densities were 27% off, which misses. On metals the outcome was right for 42 of 43 molecules that react on heating, and 18 of 27 that leave whole, which misses. Another 5 of its slowest cases hadn't ended. No rate was checked for a precursor of Mo, Ru or Hf, on a native oxide, or for any precursor on a layer. The SiO₂ slab isn't in its lowest form. The values here count from the slab as it was prepared, unless they say otherwise.", "definitions": "Energies are electronic ones, in eV, with no zero-point term. A binding energy, a top and a reaction energy count from the surface and the molecule apart, and are negative where they lie lower. A reaction's top is its highest saddle, or what stands in for one, and its products may lie higher still. Its barrier is that top above the whole molecule's bound state, as it's given. No barrier was searched between that state and the gas or a path's start, so the desorption barrier is taken as the binding's size. A reaction's values are those of the site where its path was followed, and its product may lie lower at another. A table of the fastest reaction's rates takes each method's own fastest at each temperature. But on a layer each reaction's way in from the gas was followed too, and gives the top where it's the harder step. A layer's loss counts from the intact layer, with any co-reactant apart. It's that of one of the better-held molecules, so a weaker one may go sooner, and the last ones later. A method that has no value for it is given r²SCAN+rVV10's in the fates. Those and the uptakes are a freshly dosed layer's, before any co-reactant. A star marks what is bound to the surface, and ·H a molecule or ligand that has taken up a hydrogen.", "rates": {"about": "Rates are by transition-state theory, from each named method's energies on r²SCAN+rVV10's structures, with a value for each temperature. The spread is the range of the methods' logarithms. rev-vdW-DF2 and optB88-vdW are close kin, so their agreement shows little. Gases are ideal, with their translation, rigid rotation, symmetry number and spin. Calculated vibrations are r²SCAN+rVV10's harmonic ones, of the whole molecule and of the surface's light atoms that it engages. A small imaginary one counts as real, and any under 50 cm⁻¹ is raised to that. Estimated vibrations come from a rule of ours, which turns a gas's rigid motions into soft vibrations and is fitted to calculated ones, so their prefactors are only typical ones. On 919 calculated states, most of them outside that fit, it misses the free energy's thermal part by 12% on average (about 13-fold in a rate at 280 °C), and by far more with bulky ligands, so it's shifted to match a like calculated state where there is one. For a bulky precursor that is bonded or reacting on an insulator's layer, that shift instead comes from fits of ours to how tightly its structure is held, made on about 4,000 calculated states. With each face left out in turn, they miss those states' thermal part by 5% on average (about threefold in a rate at 250 °C). They're less sure in the most crowded states, and at a top that is no saddle. On a conductor's layer the same fits are used, and are less sure, since they were made on insulators. They're corrected there by half of their mean miss on the clean face, for that precursor or else for others. Every site is taken to cover 0.2 nm², to match the calculated one, to ignore its neighbours and to trap each molecule that strikes it while it's empty. Desorption follows from that by detailed balance. “At once” marks a constant over kT/h, about 10¹³ s⁻¹, where this theory fails and no spread is given. A reaction's rate is how fast an unreacted site is converted for good, if that were its only reaction. A product can fall back until its by-product leaves, or until a further step uses it up, which is assumed to take a second. Only the time that a site spends unreacted is counted, so a rate can exceed that step's. A layer's group that leaves as a molecule counts as lost only once it's in the gas. An H atom that splits off an arriving molecule on a metal is assumed not to return. The rate includes the wait for a molecule, so it can't exceed the collisions, and methods that all reach that limit may still differ on the barrier. Tunnelling, other conformers and a weakly bound molecule's free gliding are left out, so the spread isn't the whole error. These are single steps on an ideal face, and not rates of growth.", "celsius": [150, 250, 350], "pressures_Pa": {"precursor": 10, "inhibitor": 100, "co-reactant": 100}}, "surfaces": {"Mo(110)": {"is": "bare Mo(110)", "work_function_eV": {"r²SCAN+rVV10": 4.74}}, "SiO₂": {"is": "amorphous SiO₂ with 4.1 OH per nm²", "note": "This is one patch of 1.5 nm² of one glass, whose sites differ from each other and from other patches'. It has strained small rings, and hollows about 5 Å deep.", "its_form_here": "These are the values of another form of the surface, 0.02 eV below the prepared one in r²SCAN+rVV10, to which it relaxed once a molecule was taken off.", "slab's_band_edges_from_the_vacuum_eV": {"r²SCAN+rVV10": {"highest_filled": -7.92, "lowest_empty": -1.73}, "HSE06-D3(BJ)": {"highest_filled": -8.86, "lowest_empty": -1.55}}}}, "precursor_on_the_clean_surfaces": {"Mo(110)": {"cell": "1.12 nm², 64 atoms before the gas, 3×3 k-points and 540 eV", "doubts": ["Some of these results are doubtful; see the notes after them."], "whole_molecule": {"held_by": "4 bonds between its Ru and the face's Mo, 12 bonds between its C and the face's Mo and 3 bonds between its O and the face's Mo", "shortest_distances_Å": {"its Ru to the face's Mo": 2.58, "its C to the face's Mo": 2.08, "its O to the face's Mo": 2.05}, "its_most_stretched_bond": "Ru–C, by 74%", "bader_charge_of_the_bound_molecule_e": -3.07, "binding_energy_eV": {"r²SCAN+rVV10": -5.73, "rev-vdW-DF2": -5.14, "optB88-vdW": -4.86, "spread": "0.87 eV (15%)"}, "vibrations": "calculated", "desorption": {"log10_prefactor_per_second_at_250_C": 20.3, "log10_rate_constant_per_second": {"r²SCAN+rVV10": [-49.7, -36.3, -27.3], "rev-vdW-DF2": [-42.7, -30.7, -22.5], "optB88-vdW": [-39.4, -27.9, -20.2], "spread": [10.3, 8.4, 7.1]}}}, "fastest_reaction_by_r²SCAN+rVV10_at_250_C": {"equation": "Ru(tmm)(CO)₃ → C₇H₅O₃Ru* + H*, by C–H scission", "sort": "scission of one of its C–H bonds", "lengths_at_its_top_Å": {"C–H, parting": 1.61}, "bader_charge_of_the_gas's_atoms_at_its_end_e": -3.65, "reaction_energy_eV": {"r²SCAN+rVV10": -6.09, "rev-vdW-DF2": -5.43, "optB88-vdW": -5.11, "spread": "0.98 eV (16%)"}, "vibrations": "calculated and estimated", "log10_prefactor_per_second_at_250_C": 13.3}, "other_reactions": [{"equation": "Ru(tmm)(CO)₃ → Ru(tmm)(CO)₂* + CO*", "doubts": ["Some of these results are doubtful; see the notes after them."], "r²SCAN+rVV10": {"reaction_energy_eV": -5.9}, "notes_on_the_results": {"doubts": ["At 250 °C its product mostly falls back.", "Another proposed path, which might be lower, came to nothing in DFT.", "Its reaction energy is that of a lower form of the product, to which no way was calculated."]}}], "notes_on_the_results": {"doubts": ["The bound molecule has a bond far longer than in the gas (Ru–C, by 74%), so it's only loosely called whole. Its binding, and the barriers that count from it, are those of a molecule that has already opened or partly come apart."]}}, "SiO₂": {"cell": "1.45 nm², 101 atoms before the gas, 1×1 k-points and 540 eV", "whole_molecule": {"held_by": "1 hydrogen bond between its O and the face's H", "shortest_distances_Å": {"its O to the face's H": 2.04}, "bader_charge_of_the_bound_molecule_e": 0.04, "binding_energy_eV": {"r²SCAN+rVV10": -0.86, "rev-vdW-DF2": -0.73, "optB88-vdW": -1.06, "HSE06-D3(BJ)": -0.93, "ωB97M-V": -0.89, "spread": "0.33 eV (38%)"}, "vibrations": "calculated", "desorption": {"log10_prefactor_per_second_at_250_C": 17.6, "log10_rate_constant_per_second": {"r²SCAN+rVV10": [8.8, 10.5, 11.6], "rev-vdW-DF2": [10.3, 11.7, 12.7], "optB88-vdW": [6.3, 8.5, 9.9], "HSE06-D3(BJ)": [7.9, 9.8, 11.0], "ωB97M-V": [8.4, 10.2, 11.4], "spread": [4.0, 3.2, 2.8]}}}, "fastest_reaction_by_r²SCAN+rVV10_at_250_C": {"equation": "O–H* + Ru(tmm)(CO)₃ → O–Ru(CO)₃(tmm·H)*", "doubts": ["Some of these results are doubtful; see the notes after them."], "sort": "addition of the face's O–H to its tmm ligand and its Ru", "lengths_at_its_top_Å": {"O–H, parting": 1.51, "H–C, forming": 1.3, "Ru–O, forming": 3.41}, "bader_charge_of_the_gas's_atoms_at_its_end_e": 0.73, "reaction_energy_eV": {"r²SCAN+rVV10": -1.23, "rev-vdW-DF2": -1.05, "optB88-vdW": -1.39, "HSE06-D3(BJ)": -1.19, "ωB97M-V": -1.33, "spread": "0.34 eV (28%)"}, "vibrations": "calculated", "log10_prefactor_per_second_at_250_C": 12.0, "notes_on_the_results": {"doubts": ["By r²SCAN+rVV10 at 250 °C its product mostly falls back, so its rate rests on the assumed further step, and would be higher if that is quicker.", "Its reaction energy is that of a lower form of the product, to which no way was calculated."]}}, "other_reactions": [{"equation": "Ru(tmm)(CO)₃ → Ru(tmm)(CO)₂* + CO", "doubts": ["Some of these results are doubtful; see the notes after them."], "r²SCAN+rVV10": {"reaction_energy_with_the_by_product_in_the_gas_eV": 0.93}, "notes_on_the_results": {"doubts": ["Its saddle is very loose, or another motion's."]}}]}}, "inhibitor_on_the_clean_surfaces": {"Mo(110)": {"cell": "1.12 nm², 64 atoms before the gas, 3×3 k-points and 540 eV", "whole_molecule": {"held_by": "2 bonds between its O and the face's Mo", "shortest_distances_Å": {"its O to the face's Mo": 2.25}, "its_most_stretched_bond": "P–O, by 4%", "bader_charge_of_the_bound_molecule_e": -0.18, "binding_energy_eV": {"r²SCAN+rVV10": -2.02, "rev-vdW-DF2": -1.75, "optB88-vdW": -1.84, "spread": "0.27 eV (13%)"}, "vibrations": "calculated", "desorption": {"log10_prefactor_per_second_at_250_C": 19.0, "log10_rate_constant_per_second": {"r²SCAN+rVV10": [-4.9, -0.3, 2.8], "rev-vdW-DF2": [-1.8, 2.2, 4.9], "optB88-vdW": [-2.9, 1.3, 4.2], "spread": [3.1, 2.5, 2.1]}}}, "fastest_reaction_by_r²SCAN+rVV10_at_250_C": {"equation": "BuPO₃H₂ → O₂P(OH)Bu* + H*, by O–H scission", "doubts": ["Some of these results are doubtful; see the notes after them."], "sort": "scission of its O–H bond", "lengths_at_its_top_Å": {"O–H, parting": 1.22}, "bader_charge_of_the_gas's_atoms_at_its_end_e": -1.27, "reaction_energy_eV": {"r²SCAN+rVV10": -3.9, "rev-vdW-DF2": -3.47, "optB88-vdW": -3.57, "spread": "0.43 eV (11%)"}, "vibrations": "calculated", "log10_prefactor_per_second_at_250_C": 12.9, "notes_on_the_results": {"doubts": ["Its reaction energy is that of a lower form of the product, to which no way was calculated."]}}, "other_reactions": [{"equation": "BuPO₃H₂ → C₄H₁₀O₃P* + H*, by C–H scission", "doubts": ["Some of these results are doubtful; see the notes after them."], "r²SCAN+rVV10": {"reaction_energy_eV": -2.58}, "notes_on_the_results": {"doubts": ["Its reaction energy is that of a lower form of the product, to which no way was calculated."]}}, {"equation": "BuPO₃H₂ → PC₄H₁₁O₂* + O*", "doubts": ["Some of these results are doubtful; see the notes after them."], "r²SCAN+rVV10": {"reaction_energy_eV": -3.51}, "notes_on_the_results": {"doubts": ["Its reaction energy is that of a lower form of the product, to which no way was calculated."]}}]}, "SiO₂": {"cell": "1.45 nm², 101 atoms before the gas, 1×1 k-points and 540 eV", "whole_molecule": {"held_by": "2 hydrogen bonds between its O and the face's H and 2 hydrogen bonds between its H and the face's O", "shortest_distances_Å": {"its O to the face's H": 1.61, "its H to the face's O": 1.77}, "bader_charge_of_the_bound_molecule_e": 0.02, "binding_energy_eV": {"r²SCAN+rVV10": -1.62, "rev-vdW-DF2": -1.52, "optB88-vdW": -1.73, "HSE06-D3(BJ)": -1.7, "ωB97M-V": -1.57, "spread": "0.21 eV (13%)"}, "vibrations": "calculated", "desorption": {"log10_prefactor_per_second_at_250_C": 20.7, "log10_rate_constant_per_second": {"r²SCAN+rVV10": [2.3, 5.8, 8.2], "rev-vdW-DF2": [3.5, 6.8, 9.0], "optB88-vdW": [1.0, 4.8, 7.3], "HSE06-D3(BJ)": [1.3, 5.0, 7.5], "ωB97M-V": [2.9, 6.3, 8.6], "spread": [2.5, 2.0, 1.7]}}}, "fastest_reaction_by_r²SCAN+rVV10_at_250_C": {"equation": "OH* + BuPO₃H₂ → O₂P(OH)Bu* + H₂O", "sort": "condensation of its O–H with the face's O–H group", "lengths_at_its_top_Å": {"O–H, parting": 1.57, "Si–O, parting": 2.0, "H–O, forming": 1.0, "Si–O, forming": 1.71}, "reaction_energy_with_the_by_product_in_the_gas_eV": {"r²SCAN+rVV10": -0.85, "rev-vdW-DF2": -0.8, "optB88-vdW": -0.96, "HSE06-D3(BJ)": -0.97, "ωB97M-V": -0.88, "spread": "0.17 eV (20%)"}, "the_same_with_the_product_settled_to_a_lower_form_which_the_rates_do_not_use_eV": {"r²SCAN+rVV10": -1.06, "rev-vdW-DF2": -1.01, "optB88-vdW": -1.19, "HSE06-D3(BJ)": -1.18, "ωB97M-V": -1.04, "spread": "0.18 eV (17%)"}, "desorption_barrier_of_the_by_product_eV": {"r²SCAN+rVV10": 0.46, "rev-vdW-DF2": 0.36, "optB88-vdW": 0.41, "HSE06-D3(BJ)": 0.38, "ωB97M-V": 0.41, "spread": "0.10 eV (22%)"}, "vibrations": "calculated", "log10_prefactor_per_second_at_250_C": 12.1}, "other_reactions": [{"equation": "BuPO₃H₂ → O₂P(OH)Bu* + H*, by O–H scission, opening one of the face's Si–O bonds", "doubts": ["Some of these results are doubtful; see the notes after them."], "r²SCAN+rVV10": {"reaction_energy_eV": -1.45}, "notes_on_the_results": {"doubts": ["At 250 °C its product mostly falls back.", "Its top has no imaginary vibration among the atoms that were moved, so it's very flat, or needs more of the face to move.", "Its reaction energy is that of a lower form of the product, to which no way was calculated."]}}]}}, "inhibitor_layers": {"Mo(110)": {"form": "a layer of PC₄H₁₀O₃ from BuPO₃H₂, held by O–Mo bonds (BuPO₃H₂ → PC₄H₁₀O₃* + ½ H₂)", "doubts": ["Some of these results are doubtful; see the notes after them."], "height_Å": 8.9, "bonds_to_the_face": {"O–Mo": {"for_each_molecule": 2.8, "mean_Å": 2.26}}, "share_of_the_face_hidden_from_above": 1.0, "widest_opening_from_above_Å": 0.0, "widest_opening_with_one_missing_Å": 0.2, "energy_of_adding_the_first_eV": {"r²SCAN+rVV10": -3.11, "rev-vdW-DF2": -2.81, "optB88-vdW": -2.94, "spread": "0.30 eV (10%)"}, "loss_by_heat": {"equation": "2 PC₄H₁₀O₃* → PC₄H₁₀O₂* + PC₄H₉O₃* + HO*", "doubts": ["An acid's layer on a metal may also decompose by C–H scission, which wasn't searched, and so may go far sooner than this.", "Some of these results are doubtful; see the notes after them."], "reaction_energy_eV": {"r²SCAN+rVV10": 0.24, "rev-vdW-DF2": 0.19, "optB88-vdW": 0.3, "spread": "0.11 eV (46%)"}, "vibrations": "calculated and estimated", "notes_on_the_results": {"doubts": ["In 2 PC₄H₁₀O₃* → PC₄H₁₀O₂* + PC₄H₉O₃* + HO* nothing was followed to the gas. Its products lie where the path ended, which may be far above their lowest places. So the molecule may decompose nearly as fast as it crosses that top.", "No result was reached for P–C scission, which might be fast."]}}, "loss_by_H₂": {"equation": "C₄H₁₀O₃P* + H₂ → BuPO₃H₂ + H*", "doubts": ["Some of these results are doubtful; see the notes after them."], "vibrations": "calculated", "notes_on_the_results": {"doubts": ["Another proposed path, which might be lower, came to nothing in DFT.", "A stretch of its way has no located saddle, and a higher one may lie there.", "This is of H₂'s binding. No bound state of the whole molecule was found.", "The layer is crowded, in that its weakest molecule gains 1.9 eV less than a lone one in r²SCAN+rVV10. Any one molecule's loss can relieve that, so a fast loss may only thin the layer."]}}, "notes_on_the_results": {"doubts": ["The program warned of the cell with 10 molecules (density in vacuum)."]}}, "SiO₂": {"form": "a layer of PC₄H₁₀O₃ from BuPO₃H₂, held by O–Si bonds, in place of some of the face's OH (BuPO₃H₂ + OH* → PC₄H₁₀O₃* + H₂O)", "molecules_in_the_cell": 5, "molecules_per_nm2": 3.4, "height_Å": 6.0, "bonds_to_the_face": {"O–Si": {"for_each_molecule": 1.0, "mean_Å": 1.62}}, "hydrogen_bonds": {"the face's O–H to its O": {"for_each_molecule": 0.2, "mean_Å": 1.59}, "its O–H to the face's O": {"for_each_molecule": 0.2, "mean_Å": 1.89}}, "share_of_the_face_hidden_from_above": 0.88, "widest_opening_from_above_Å": 2.2, "widest_opening_with_one_missing_Å": 2.9, "face's_protons_left_in_the_cell": {"O–H": 1}, "energy_of_adding_the_first_eV": {"r²SCAN+rVV10": -1.03, "rev-vdW-DF2": -1.0, "optB88-vdW": -1.17, "HSE06-D3(BJ)": -1.16, "ωB97M-V": -1.01, "spread": "0.17 eV (17%)"}, "loss_by_heat": {"equation": "C₄H₁₀O₃P* + H* → BuPO₃H₂", "doubts": ["Some of these results are doubtful; see the notes after them."], "note": "In r²SCAN+rVV10 its top is crossed far faster than this, and the rate is set by the escape of what leaves.", "reaction_energy_with_the_by_product_in_the_gas_eV": {"r²SCAN+rVV10": 3.76, "rev-vdW-DF2": 3.46, "optB88-vdW": 3.73, "HSE06-D3(BJ)": 3.72, "ωB97M-V": 3.72, "spread": "0.30 eV (8%)"}, "vibrations": "calculated", "notes_on_the_results": {"doubts": ["The layer is crowded, in that its weakest molecule gains 0.4 eV less than a lone one in r²SCAN+rVV10. Any one molecule's loss can relieve that, so a fast loss may only thin the layer.", "At the end of the path of C₄H₁₀O₃P* + H* → BuPO₃H₂, what should leave has given a proton away, and is still bonded to the face's Si. So that state isn't the equation's products, and no energy is given for those on the surface."]}}, "loss_by_H₂": {"equation": "C₄H₁₀O₃P* + H₂ → BuPO₃H₂ + H*", "doubts": ["Some of these results are doubtful; see the notes after them."], "vibrations": "calculated", "notes_on_the_results": {"doubts": ["The layer is crowded, in that its weakest molecule gains 0.4 eV less than a lone one in r²SCAN+rVV10. Any one molecule's loss can relieve that, so a fast loss may only thin the layer."]}}}}, "precursor_on_a_full_layer": {"Mo(110)": {"note": "These take the layer as given, though r²SCAN+rVV10 doesn't show it to stay at 350 °C.", "cell": "1.54 nm², with 250 atoms in the slab and its layer, 2×2 k-points and a cutoff of 540 eV", "whole_molecule": {"held_by": "no bond or hydrogen bond, going by distances", "shortest_distances_Å": {"its O to an inhibitor's H": 2.55}, "height_of_its_Ru_above_the_undisturbed_layer's_highest_heavy_atom_Å": 3.7, "bader_charge_of_the_bound_molecule_e": -0.01, "binding_energy_eV": {"r²SCAN+rVV10": -0.37, "rev-vdW-DF2": -0.27, "optB88-vdW": -0.44, "spread": "0.17 eV (46%)"}, "vibrations": "estimated", "desorption": {"log10_rate_constant_per_second": {"r²SCAN+rVV10": ["at once", "at once", "at once"], "rev-vdW-DF2": ["at once", "at once", "at once"], "optB88-vdW": ["at once", "at once", "at once"]}}}}, "SiO₂": {"cell": "1.45 nm², with 181 atoms in the slab and its layer, 1×1 k-points and a cutoff of 540 eV", "whole_molecule": {"held_by": "no bond or hydrogen bond, going by distances", "shortest_distances_Å": {"its H to an inhibitor's O": 2.42}, "height_of_its_Ru_above_the_undisturbed_layer's_highest_heavy_atom_Å": -0.8, "bader_charge_of_the_bound_molecule_e": -0.01, "binding_energy_eV": {"r²SCAN+rVV10": -0.77, "rev-vdW-DF2": -0.65, "optB88-vdW": -0.97, "HSE06-D3(BJ)": -0.75, "ωB97M-V": -0.83, "spread": "0.32 eV (42%)"}, "vibrations": "estimated", "desorption": {"log10_prefactor_per_second_at_250_C": 17.6, "log10_rate_constant_per_second": {"r²SCAN+rVV10": [11.0, 12.3, "at once"], "rev-vdW-DF2": [12.4, "at once", "at once"], "optB88-vdW": [8.6, 10.3, 11.5], "HSE06-D3(BJ)": [11.2, 12.5, "at once"], "ωB97M-V": [10.3, 11.7, 12.6], "spread": [3.8, null, null]}}}, "fastest_reaction_by_r²SCAN+rVV10_at_250_C": {"equation": "[C₄H₁₀O₃P]* + Ru(tmm)(CO)₃ → [C₄H₁₀O₃P]Ru(tmm)(CO)₂* + CO, where the inhibitor's group is in square brackets", "doubts": ["Some of these results are doubtful; see the notes after them."], "sort": "an attack at a lone pair of the inhibitor's O", "lengths_at_its_top_Å": {"Ru–C, parting": 2.68, "Ru–O, forming": 2.78}, "reaction_energy_with_the_by_product_in_the_gas_eV": {"r²SCAN+rVV10": 0.86, "rev-vdW-DF2": 1.02, "optB88-vdW": 0.65, "HSE06-D3(BJ)": 0.88, "ωB97M-V": 0.49, "spread": "0.53 eV (62%)"}, "desorption_barrier_of_the_by_product_eV": {"r²SCAN+rVV10": 0.28, "rev-vdW-DF2": 0.23, "optB88-vdW": 0.37, "HSE06-D3(BJ)": 0.29, "ωB97M-V": 0.31, "spread": "0.14 eV (50%)"}, "vibrations": "estimated", "log10_prefactor_per_second_at_250_C": 12.7, "notes_on_the_results": {"doubts": ["Its saddle wasn't followed down to the reactants and the products."]}}}}, "precursor_on_a_layer_with_one_molecule_missing": {"Mo(110)": {"note": "These take the layer as given, though r²SCAN+rVV10 doesn't show it to stay at 350 °C.", "cell": "1.54 nm², with 232 atoms in the slab and its layer, 2×2 k-points and a cutoff of 540 eV", "whole_molecule": {"held_by": "no bond or hydrogen bond, going by distances", "shortest_distances_Å": {"its C to an inhibitor's H": 2.71}, "height_of_its_Ru_above_the_undisturbed_layer's_highest_heavy_atom_Å": 3.0, "bader_charge_of_the_bound_molecule_e": -0.01, "binding_energy_eV": {"r²SCAN+rVV10": -0.4, "rev-vdW-DF2": -0.34, "optB88-vdW": -0.55, "spread": "0.21 eV (53%)"}, "vibrations": "estimated", "desorption": {"log10_rate_constant_per_second": {"r²SCAN+rVV10": ["at once", "at once", "at once"], "rev-vdW-DF2": ["at once", "at once", "at once"], "optB88-vdW": [12.4, "at once", "at once"]}}}, "notes_on_the_results": {"doubts": ["The search met a form of the layer that lies 0.32 eV below the one that it was given, and its energies count from that."]}}, "SiO₂": {"cell": "1.45 nm², with 165 atoms in the slab and its layer, 1×1 k-points and a cutoff of 540 eV", "not_searched": ["The products of loss of its CO to the gas didn't keep their bonds as DFT relaxed them."], "whole_molecule": {"held_by": "no bond or hydrogen bond, going by distances", "shortest_distances_Å": {"its O to an inhibitor's H": 2.55}, "height_of_its_Ru_above_the_undisturbed_layer's_highest_heavy_atom_Å": -2.1, "bader_charge_of_the_bound_molecule_e": 0.0, "binding_energy_eV": {"r²SCAN+rVV10": -0.7, "rev-vdW-DF2": -0.6, "optB88-vdW": -0.95, "HSE06-D3(BJ)": -0.71, "ωB97M-V": -0.81, "spread": "0.35 eV (50%)"}, "vibrations": "estimated", "desorption": {"log10_prefactor_per_second_at_250_C": 17.6, "log10_rate_constant_per_second": {"r²SCAN+rVV10": [10.5, 11.9, 12.8], "rev-vdW-DF2": [11.7, 12.9, "at once"], "optB88-vdW": [7.6, 9.5, 10.8], "HSE06-D3(BJ)": [10.4, 11.8, 12.7], "ωB97M-V": [9.2, 10.8, 11.9], "spread": [4.1, 3.4, null]}}}, "fastest_reaction_by_r²SCAN+rVV10_at_250_C": {"equation": "[C₄H₁₀O₃P]* + Ru(tmm)(CO)₃ → [C₄H₁₀O₃P]Ru(tmm)(CO)₂* + CO, where the inhibitor's group is in square brackets", "doubts": ["Some of these results are doubtful; see the notes after them."], "sort": "an attack at a lone pair of the inhibitor's O", "lengths_at_its_top_Å": {"Ru–C, parting": 2.69, "Ru–O, forming": 2.71}, "reaction_energy_with_the_by_product_in_the_gas_eV": {"r²SCAN+rVV10": 0.84, "rev-vdW-DF2": 0.89, "optB88-vdW": 0.55, "HSE06-D3(BJ)": 0.76, "ωB97M-V": 0.49, "spread": "0.40 eV (48%)"}, "desorption_barrier_of_the_by_product_eV": {"r²SCAN+rVV10": 0.23, "rev-vdW-DF2": 0.21, "optB88-vdW": 0.29, "HSE06-D3(BJ)": 0.24, "ωB97M-V": 0.25, "spread": "0.08 eV (35%)"}, "vibrations": "estimated", "log10_prefactor_per_second_at_250_C": 13.1, "notes_on_the_results": {"doubts": ["Its saddle wasn't followed down to the reactants and the products."]}}, "other_reactions": [{"equation": "O–H* + Ru(tmm)(CO)₃ → O–Ru(CO)₃(tmm·H)*", "r²SCAN+rVV10": {"reaction_energy_eV": 0.03}, "notes_on_the_results": {"doubts": ["At 250 °C its product mostly falls back."]}}]}}, "comparison": {"about": "These are calculated steps on ideal slabs, and no forecast of whether or where a film grows, even where the methods agree. A rule that we built on such steps called 22 of 50 published cases of selective deposition rightly (44%), where always saying “no selectivity” gets 25. What follows comes from the same states as the rates above. The precursor's uptake is how often an empty site gains it for at least a second. Where the bound molecule stays that long, every collision is assumed to count, less any that a calculated saddle before that state turns back. Otherwise it's the collisions times the chance of its likeliest reaction that leaves its central atom there. It has a range where a product can fall back or carry that atom off, or where the whole molecule, if it ignored its neighbours, would fill most sites but leaves within a second, as the further step that uses that state up takes a second or no time. Where r²SCAN+rVV10 has a by-product leave within that second, its calculated exit is the further step, and gives no range. By our own criterion the inhibitor stays where a lone molecule takes the layer's form within 100 s at 100 Pa, and then can't return to the gas within a second. A form that loses an H to a metal, or an acidic one to a bare metallic nitride's N or a metal's adsorbed O (whose hop to the metal is assumed), stays instead unless it's over 0.2 eV uphill in free energy, with that H adsorbed or gone as H₂ at 0.1 Pa, and always where we lack the H's energy. The layer is then taken to be complete, unless heat removes one of its molecules, or takes one over the top of a scission on a metal (other than a β hydrogen's), within a second, which may only thin it, and the precursor then has no rate. Nor has it where a form that wouldn't last crosses such a top, or loses one of two fragments other than H, sooner than it returns to the gas. Otherwise, where no form stays the surface is taken to be clean, though a few molecules may still break there, and where only another form does, whose layer wasn't calculated, the precursor has no rate. A layer is full by our own cut-off on what a further molecule gains, and a missing molecule's site is as it was before the inhibitor came. Further bonds, cross-links and reactions of a molecule's leftover ligands are left out, and only a few sorts of loss were searched. A form that has given off a by-product is assumed not to return, though on a hydroxylated oxide it might, by taking a neighbouring OH's proton.", "the_inhibitor's_fate": {"Mo(110)": {"note": "These leave out a possible way of decomposing, which wasn't searched.", "r²SCAN+rVV10": ["stays", "stays", "thins or decomposes"], "rev-vdW-DF2": ["stays", "stays but may not fill its layer", "thins or decomposes"], "optB88-vdW": ["stays", "stays", "thins or decomposes"]}, "SiO₂": {"r²SCAN+rVV10": ["stays", "stays", "stays"], "rev-vdW-DF2": ["stays", "stays", "stays"], "optB88-vdW": ["stays", "stays", "stays"], "HSE06-D3(BJ)": ["stays", "stays", "stays"], "ωB97M-V": ["stays", "stays", "stays"]}}, "log10_of_the_precursor's_uptake_on_Mo(110)_over_that_on_SiO₂": {"without the inhibitor": {"r²SCAN+rVV10": [7.6, 8.0, "7.0 to 9.6"], "rev-vdW-DF2": [8.5, "7.9 to 9.6", "7.5 to 11.0"], "optB88-vdW": [4.5, "4.7 to 6.4", "4.8 to 8.3"], "spread": [4.0, 3.3, 2.7]}}, "at_250_C": {"the inhibitor": "By r²SCAN+rVV10, on Mo(110) the inhibitor stays, and on SiO₂ it stays. On Mo(110) heat breaks up a better-held molecule of the layer in very roughly 10^2 s (2 PC₄H₁₀O₃* → PC₄H₁₀O₂* + PC₄H₉O₃* + HO*, +0.2 eV), though its fragments may rejoin. What that leaves can differ from the calculated gap. On Mo(110) the layer may decompose far sooner than calculated, by a scission that wasn't searched.", "without the inhibitor": "By r²SCAN+rVV10, on Mo(110) the precursor binds by 5.7 eV and stays, and is assumed to be taken up at every collision, which is an upper limit, as any barrier on its way in is left out. On Mo(110) its bound state already has a bond far longer than in the gas, and so is partly reacted. On SiO₂ the precursor is taken up by reacting (O–H* + Ru(tmm)(CO)₃ → O–Ru(CO)₃(tmm·H)*), at about 10^-4 s⁻¹. Its calculated uptake is at least tenfold faster on Mo(110) by all 3 methods."}}, "run_times": {"about": "Measured hours of all the calculations that this pair draws on, most of which other records share. A card is a GPU.", "programs": ["dft", "dft", "PET-MAD-S 1.6.0", "dft-python", "simple-dftd3 1.7"], "r²SCAN+rVV10": {"core_hours": 2902.58, "card_hours": 0.6}, "rev-vdW-DF2": {"core_hours": 271.95}, "optB88-vdW": {"core_hours": 317.31}, "HSE06-D3(BJ)": {"core_hours": 3.78, "card_hours": 0.29}, "ωB97M-V": {"core_hours": 8.09, "card_hours": 0.62}, "searches, and other runs": {"core_hours": 1471.56, "card_hours": 0.31}}}